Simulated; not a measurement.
{"formula": "MnGeP2", "space_group": "I-42d", "property": "each d shell's own U and V, and the gap and moments with them", "method": {"name": "linear response for U and V in r²SCAN, starting from the crystal as relaxed in r²SCAN", "program": "dft", "settings": {"element": "Mn"}, "run_in": "r²SCAN+U+V", "as_run": ["The DFT code calculated U and V by linear response in r²SCAN, from small finite shifts of the levels, in the ground state's magnetic order and with no atom moved, and repeated that until they were self-consistent."], "by_quantity": ["band gap, spin moment of Mn: r²SCAN with its own U and V"], "in_general": "U, the repulsion within a d shell, and V, that with the ligands' p shells, come from their occupations' response to shifted levels, self-consistently in r²SCAN, on the ground state's structure and magnetic order. A U belongs to its functional and orbitals, here the 2+ ions'. Gaps missed measured ones by 0.4 eV on average in chlorides, bromides and chalcogenides, and 1 in oxides. MnF₂'s is over 3 eV too narrow. The DFT code calculates the states, their responses and each U and V. Our own scripts take means, gaps and orbitals' shares from its outputs, and the middle of any V that it gives only as a range.", "caveats": ["U and V are calculated, but the orbitals on which they act were chosen here partly for giving gaps nearer to some measured ones, perhaps including this crystal's."]}, "notes": ["The DFT code calculated U and V by linear response in r²SCAN, from small finite shifts of the levels, in the ground state's magnetic order and with no atom moved, and repeated that until they were self-consistent."], "structure": {"cell": {"a": 5.578, "c": 10.585}, "sites": [["Mn", "4a", 0, 0, 0], ["Ge", "4b", 0, 0, 0.5], ["P", "8d", 0.2631, 0.25, 0.125]], "relaxed_in": "r²SCAN", "starting_structure": "a calculated one from the Alexandria database"}, "values": {"mean_U_by_linear_response_in_r²SCAN_in_eV": 5.9, "mean_V_to_the_ligands_by_linear_response_in_r²SCAN_in_eV": 0.47, "band_gap_by_r²SCAN+U+V_in_eV": 1.65, "band_gap_by_r²SCAN+U_with_its_own_U_and_no_V_in_eV": 1.62, "largest_moment_of_an_atom_by_r²SCAN+U+V_in_μB": 4.31}, "notes_on_the_results": {"notes": ["U: Mn 5.90 eV. V: Mn–P 0.47 eV at 2.42 Å.", "Raising the d levels of one Mn atom drives electrons out of its shell at 0.0742 per eV with the potential held, and at 0.0524 once the other electrons have responded. U is roughly the difference of those two rates' reciprocals.", "Occupations of the natural d orbitals, out of 1: Mn, 5.16 electrons, majority 0.98 × 5 and minority 0.09, 0.06 × 2, 0.01 × 2.", "Band gap: U and V give 1.65 eV, the same U alone gives 1.62 eV, and plain r²SCAN gives 1.11 eV.", "Moments within atomic spheres, with U and V, with the same U alone and with neither, in turn: Mn 4.31, 4.33 and 3.91 μB.", "Within 0.3 eV of the k-mesh's band edges, the valence band is 79% P p and 13% Mn d, and the conduction band 46% P p, 12% Mn d and 42% other orbitals. Here d is counted on the 2+ ions' orbitals, and the other orbitals are all the rest, such as s bands and the other cations' empty shells."]}, "run_times": {"this_calculation": ["r²SCAN+U+V self-consistent Hubbard parameters by finite-difference linear response in the cell and a supercell, with ground states and bands (64 atoms, 1 k-point, spin-polarised): 96 s on 32 vCPUs (AMD EPYC)."]}}